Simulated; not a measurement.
{"formula": "Ni5Pt2", "space_group": "C2/m", "property": "relaxed structure and formation energy", "method": {"name": "r²SCAN", "program": "dft", "known_error": "On magnetic metals in our tests, it missed measured formation enthalpies by 0.08 eV per atom and volumes by 2% on average. Its competing phases and elements may have used one too. Put on one zero, their energies agreed within 0.13 meV per atom in nine of ten, but about one magnetic run in fifty ended in another state."}, "notes": ["A learned potential took the relaxation's first steps, and DFT finished it. No distortion of lower symmetry was looked for, except any that an order of spins or orbitals brings, so the crystal may be unstable against one.", "The values with spin–orbit coupling rest on a further run, with no atom moved and the spins started along c. All the others leave it out.", "The hull is built from a list of measured and predicted phases of these elements, in the same method. Most of those were relaxed by a learned potential and then loosely by DFT, which in a few left the potential's cell as it was.", "In our tests the cohesive energies of 22 transition metals missed by 0.4 eV per atom on average, and a compound carries its elements' errors in proportion.", "The states at the Fermi level are averaged over about 0.1 eV.", "A label such as Ni1 counts that element's sites, in the structure's order.", "The formation energy is relative to ferromagnetic fcc Ni and fcc Pt.", "Our list of phases has no other structure of this formula, so none was compared.", "r²SCAN can give a metal moments that are too large, or that the real one lacks, and can choose the wrong order."], "structure": {"cell": {"a": 8.062, "b": 3.677, "c": 5.762, "beta": 98.7}, "sites": [["Ni", "2a", 0, 0, 0], ["Ni", "4i", 0.1366, 0, 0.4285], ["Ni", "4i", 0.4279, 0, 0.298], ["Pt", "4i", 0.2893, 0, 0.8452]], "relaxed_in": "r²SCAN", "before_relaxation": {"source": "a calculated one from the Alexandria database", "space_group": "C2/m", "cell": {"a": 8.146, "b": 3.709, "c": 5.816, "beta": 98.66}, "sites": [["Ni", "2a", 0, 0, 0], ["Ni", "4i", 0.1373, 0, 0.4294], ["Ni", "4i", 0.4279, 0, 0.2967], ["Pt", "4i", 0.289, 0, 0.8459]]}}, "values": {"formation_energy_eV_per_atom": -0.078, "energy_above_hull_meV_per_atom": 17, "cohesive_energy_eV_per_atom": 5.02, "band_gap_eV": 0.0, "states_at_fermi_level_per_eV_per_atom": 1.06, "unenhanced_sommerfeld_coefficient_mJ_per_K2_per_mol_of_atoms": 2.51, "density_g_per_cm3": 13.45, "volume_Å3_per_atom": 12.06, "magnetic_order": "ferromagnetic", "kind_of_order_is_decided_in_this_method": true, "net_moment_μB_per_formula_unit": 4.7, "formation_energy_with_spin_orbit_eV_per_atom": -0.076, "band_gap_with_spin_orbit_eV": 0.0, "states_at_fermi_level_with_spin_orbit_per_eV_per_atom": 1.09, "dimensions_of_bonding": 3, "is_polar": false, "nearest_neighbours_Å": {"Ni–Ni": 2.44, "Ni–Pt": 2.53}, "neighbours": {"Ni1": "6 Ni (2 at 2.55 and 4 at 2.64 Å) and 6 Pt (4 at 2.57 and 2 at 2.62 Å) [cuboctahedron]", "Ni2": "9 Ni at 2.47 to 2.64 Å and 3 Pt (1 at 2.53 and 2 at 2.55 Å) [cuboctahedron]", "Ni3": "8 Ni at 2.44 to 2.64 Å and 4 Pt (1 at 2.54, 2 at 2.59 and 1 at 2.68 Å) [cuboctahedron]", "Pt": "10 Ni at 2.53 to 2.68 Å and 2 Pt at 2.70 Å [cuboctahedron]"}, "lowest_mixture_of_other_formulas": [{"formula": "Ni3Pt", "space_group": "Pm-3m", "share_of_atoms": 0.857, "formation_energy_eV_per_atom": -0.09, "structure_is_from": "the Materials Project"}, {"formula": "NiPt", "space_group": "P4/mmm", "share_of_atoms": 0.143, "formation_energy_eV_per_atom": -0.132, "structure_is_from": "the Materials Project"}], "energy_above_that_mixture_meV_per_atom": 17}, "notes_on_the_results": {"notes": ["The relaxed crystal is itself among the listed phases, one from Alexandria."]}, "run_times": {"relaxation_and_ground_state": ["The learned potential PET-OMat, first guess at the structure, which DFT may not use (7 atoms): 9 s on 4 vCPUs (AMD EPYC).", "r²SCAN single point, 2 runs (7 atoms): 12 s (576 k-points, light settings) and 15 s (108 k-points, spin-polarised) on 4 vCPUs (AMD EPYC).", "r²SCAN single point, 18 runs (spin-polarised): from 8 s (7 atoms, 576 k-points, light settings) to 48 s (14 atoms, 540 k-points) on 16 vCPUs (AMD EPYC), summing to 5.5 min.", "r²SCAN relaxation, 3 runs (spin-polarised): from 16 s (7 atoms, 480 k-points, 5 steps) to 44 s (14 atoms, 270 k-points, 6 steps) on 16 vCPUs (AMD EPYC), summing to 91 s.", "r²SCAN single point, 16 runs (spin-polarised, light settings): from 19 s (7 atoms, 576 k-points) to 6.4 min (14 atoms, 288 k-points) on 16 vCPUs (AMD EPYC), summing to 47 min.", "r²SCAN single point, 5 runs (spin-polarised, light settings): from 3.3 min (14 atoms, 288 k-points) to 31 min (28 atoms, 169 k-points) on 32 vCPUs, summing to 47 min.", "r²SCAN single point, with its SCF unconverged (28 atoms, 169 k-points, spin-polarised, light settings): 7.2 min on 16 vCPUs (AMD EPYC).", "r²SCAN single point with band energies, 2 runs (7 atoms, 1,200 k-points, bands at 355 k-points, spin-polarised): 23 to 33 s each on 16 vCPUs (AMD EPYC).", "r²SCAN single point with density of states (7 atoms, 240 k-points, 1,920-point k-mesh for the density of states, spin-polarised): 18 s on 16 vCPUs (AMD EPYC).", "r²SCAN+SOC single point with density of states (7 atoms, 240 k-points, 1,920-point k-mesh for the density of states): 2.6 min on 16 vCPUs (AMD EPYC).", "Together these used 43 vCPU-hours."]}}